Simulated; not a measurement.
{"material": "amorphous As₄₀Se₆₀", "family": "selector and phase-change alloys", "design": {"base": "As", "second": "Se", "second_percent": 60, "third": null, "third_percent": 0, "fourth": null, "fourth_percent": 0}, "nominal_atomic_percent": {"As": 40.0, "Se": 60.0}, "method": "One cell of this glass, which learned potentials quenched from the melt and DFT then relaxed. One cell's values scatter about the glass's. The melts were cooled under a load, which was chosen to bring six trial glasses near their measured densities. So fast a quench leaves more disorder than a real glass has, and the composition may really crystallise or unmix. VASP then calculated the cells in r²SCAN+rVV10 at one k-point, without spin. A cell counts as relaxed if no force is over 0.15 eV/Å. A learned potential proposes how the ions follow a strain or a field, and directions in which it slides are pinned. That can leave one cell's modulus a fifth too high. The moduli are Voigt's averages, an upper bound. Neighbours are counted within 0.4 Å of the sum of their covalent radii but not across four-membered rings, and their means are over the atoms. The mean bond length averages each kind of bond's median. The formation energy is from the elements' crystals and molecules, whose runs had their own cutoff and k-meshes, with no correction. The electrons' responses are plain r²SCAN's. The spectrum is of independent electrons on a finer mesh, with the empty bands raised by HSE06's shift. Tauc's line is fitted where α is 100,000 to 400,000 per cm. The index is at 1550 nm, from that spectrum alone. The index leaves out the defects' absorption, below the Tauc gap or under 0.25 eV in r²SCAN. A nearly gapless cell's index can be a fifth from the others'.", "check_against_measurements": {"summary": "Against measurements on chalcogenide films and glasses, this method's mean error, and its root-mean-square error in a change, were: density 3% low and 4% (32 cases, and 1 with no value); Young's modulus 14% low and 20% (32 cases); index 7% high and 11% (18 cases); dielectric constant κ 4% high and 24% (8 cases, and 2 with no value); Tauc gap 22% low and 29% (27 cases). Over amorphous materials of all sorts, they were 1% high and 2% for 50 bond lengths, and 1% high and 13% for 53 coordination numbers. Between like materials the Tauc gap did no better than predicting no change. There were too few cases to judge dielectric constant κ. No formation energy or thermal conductivity was compared.", "properties": {"density": {"bar": "met", "least_change_taken_as_resolved": "10%"}, "Young's modulus": {"bar": "missed, with an error in a change of 20%, against a bar of 13% and 44% for predicting no change", "least_change_taken_as_resolved": "22%"}, "refractive index": {"bar": "missed, with an error in a change of 11%, against a bar of 3.5% and 22% for predicting no change", "least_change_taken_as_resolved": "13%"}, "mean bond length": {"bar": "missed, with an error in a change of 2.7% among films, against a bar of 2% and 22% for predicting no change", "least_change_taken_as_resolved": "4%"}, "mean coordination number": {"bar": "missed, with an error in a change of 13% (15% among films), against a bar of 10% and 69% for predicting no change", "least_change_taken_as_resolved": "17%"}}, "failed": {"Tauc gap, between like materials": "an error in a change of 29%, against a bar of 9% and 24% for predicting no change"}}, "atoms_in_the_cell": {"As": 40, "Se": 60}, "density_g_per_cm3": 4.312, "youngs_modulus_gpa": 13.617, "mean_coordination": 2.4, "mean_bond_length_angstrom": 2.429, "formation_energy_ev_per_atom": -0.04, "static_dielectric_constant": 9.965, "refractive_index": 2.779, "tauc_gap_ev": 1.643, "bulk_modulus_gpa": 12.281, "shear_modulus_gpa": 5.177, "electronic_dielectric_constant": 7.384, "hse06_gap_between_levels_at_gamma_ev": 1.973, "failures": [], "structure_from_the_learned_potential": {"cubic_cell_side_angstrom": 14.379, "positions_angstrom": {"As": [[9.853, 1.405, 11.289], [5.509, 12.124, 0.85], [14.363, 14.248, 2.68], [8.995, 14.318, 8.111], [13.426, 6.396, 13.191], [12.348, 1.401, 8.822], [10.65, 7.921, 1.074], [8.569, 5.0, 1.082], [5.376, 4.666, 2.786], [5.762, 8.59, 1.367], [6.972, 3.002, 8.141], [0.045, 9.354, 5.607], [5.59, 8.559, 11.128], [9.643, 1.784, 0.634], [1.628, 7.014, 11.059], [4.786, 5.359, 11.117], [1.722, 12.652, 8.72], [13.286, 5.172, 5.001], [4.663, 11.967, 7.029], [11.032, 5.774, 4.158], [14.017, 9.864, 10.903], [2.923, 7.607, 6.936], [9.079, 10.852, 10.163], [7.827, 4.577, 5.152], [2.029, 4.578, 0.236], [5.326, 1.154, 0.287], [13.558, 13.217, 11.121], [3.637, 13.917, 13.736], [11.226, 11.357, 12.78], [13.115, 2.816, 5.758], [10.696, 7.79, 9.256], [9.069, 11.116, 6.673], [2.985, 10.175, 2.589], [1.869, 2.169, 0.894], [7.039, 12.044, 4.304], [11.228, 10.017, 3.945], [13.733, 11.297, 1.047], [5.74, 11.629, 11.809], [14.278, 4.006, 3.073], [10.174, 4.528, 9.359]], "Se": [[9.841, 3.663, 4.194], [1.1, 6.362, 7.875], [2.534, 11.607, 5.723], [6.388, 2.924, 4.16], [13.703, 6.302, 10.784], [1.632, 5.517, 2.416], [3.89, 13.677, 8.475], [6.831, 14.045, 1.452], [12.152, 2.265, 11.06], [6.266, 4.449, 0.546], [10.919, 9.616, 6.312], [2.468, 1.553, 13.03], [9.564, 3.712, 13.605], [8.452, 8.711, 9.217], [0.874, 0.132, 9.941], [3.76, 9.569, 0.354], [11.933, 2.217, 1.284], [11.608, 5.794, 1.798], [0.055, 13.499, 0.369], [13.531, 3.35, 8.082], [11.3, 11.452, 0.813], [4.951, 7.044, 9.377], [10.403, 6.23, 11.087], [2.454, 4.766, 11.126], [1.764, 7.925, 4.823], [3.889, 10.306, 10.958], [7.23, 9.988, 5.589], [13.075, 8.418, 3.8], [6.911, 11.814, 9.686], [13.962, 8.181, 7.727], [4.085, 12.301, 2.789], [1.043, 13.25, 6.471], [8.672, 7.103, 14.308], [6.003, 13.575, 5.889], [12.067, 9.187, 12.158], [4.977, 13.904, 11.757], [10.263, 6.15, 7.53], [10.263, 13.725, 10.104], [12.068, 0.583, 2.981], [7.815, 4.45, 9.863], [7.076, 0.864, 9.233], [4.67, 3.276, 8.913], [9.366, 12.634, 4.798], [9.822, 0.109, 13.285], [13.04, 11.542, 9.435], [4.662, 8.681, 3.532], [7.083, 6.29, 3.568], [0.966, 2.649, 4.796], [3.366, 3.74, 6.98], [3.918, 1.854, 2.144], [4.217, 5.713, 6.067], [0.594, 11.611, 12.286], [13.918, 11.965, 3.386], [7.218, 10.534, 1.365], [8.91, 10.686, 12.596], [10.24, 1.935, 7.559], [4.713, 7.132, 12.836], [14.213, 4.158, 13.749], [1.098, 7.615, 13.404], [9.464, 8.626, 3.055]]}}, "structure_relaxed_by_dft": {"cubic_cell_side_angstrom": 14.388, "positions_angstrom": {"As": [[9.824, 1.347, 11.601], [5.443, 12.023, 0.717], [0.034, 14.074, 2.832], [8.92, 14.267, 8.258], [13.39, 6.356, 13.139], [12.197, 1.453, 8.791], [10.652, 7.951, 1.053], [8.811, 4.92, 1.104], [5.529, 4.509, 2.518], [5.71, 8.516, 1.474], [7.001, 2.975, 8.128], [14.323, 9.417, 5.791], [5.598, 8.366, 11.312], [10.018, 1.712, 0.782], [1.65, 6.889, 11.032], [4.787, 5.099, 11.295], [1.647, 12.86, 8.588], [13.362, 5.301, 5.042], [4.549, 12.256, 6.81], [11.088, 5.95, 4.249], [14.005, 9.816, 10.913], [2.928, 7.685, 7.067], [8.99, 10.881, 10.208], [7.766, 4.75, 5.135], [2.063, 4.644, 0.236], [5.236, 1.009, 0.002], [13.509, 13.203, 11.116], [3.415, 13.802, 13.764], [11.172, 11.302, 12.781], [13.107, 2.917, 5.687], [10.604, 7.867, 9.126], [9.062, 11.2, 6.726], [2.987, 10.189, 2.649], [1.929, 2.23, 0.961], [7.085, 12.117, 4.223], [11.204, 10.106, 3.946], [13.803, 11.305, 0.96], [5.573, 11.6, 11.75], [0.026, 4.197, 3.088], [10.22, 4.55, 9.11]], "Se": [[9.881, 3.837, 4.368], [1.091, 6.316, 7.843], [2.349, 11.969, 5.597], [6.414, 2.978, 4.185], [13.73, 6.181, 10.73], [1.82, 5.646, 2.441], [3.818, 13.93, 8.315], [6.864, 13.947, 1.063], [11.842, 2.564, 10.921], [6.669, 4.007, 0.435], [10.888, 9.685, 6.317], [2.324, 1.491, 13.085], [10.078, 3.645, 13.762], [8.358, 8.762, 9.249], [0.797, 0.199, 10.009], [3.716, 9.458, 0.435], [12.133, 2.207, 1.852], [11.7, 5.897, 1.901], [14.338, 13.598, 0.461], [13.425, 3.398, 8.031], [11.341, 11.351, 0.812], [5.072, 6.777, 9.575], [10.502, 6.185, 10.891], [2.412, 4.623, 11.175], [1.799, 8.19, 4.967], [3.88, 10.056, 10.965], [7.194, 10.111, 5.611], [13.087, 8.49, 3.888], [6.849, 11.884, 9.691], [13.92, 8.087, 7.829], [4.093, 12.336, 2.722], [0.917, 13.628, 6.41], [8.773, 6.988, 14.251], [6.017, 13.766, 5.702], [11.999, 9.122, 12.095], [4.358, 13.665, 11.537], [10.075, 6.314, 7.379], [10.233, 13.757, 10.243], [12.137, 0.339, 3.288], [7.931, 4.344, 9.865], [6.955, 0.844, 9.256], [4.688, 3.369, 8.853], [9.391, 12.686, 4.828], [10.726, 0.138, 13.463], [13.071, 11.529, 9.418], [4.706, 8.797, 3.675], [7.155, 6.248, 3.306], [0.98, 2.699, 4.779], [3.431, 3.881, 6.903], [4.081, 1.792, 2.019], [4.228, 5.879, 6.009], [0.478, 11.582, 12.349], [13.992, 11.752, 3.359], [7.179, 10.458, 1.301], [8.843, 10.688, 12.654], [10.128, 1.85, 7.473], [4.727, 6.886, 12.989], [14.189, 4.186, 13.945], [1.064, 7.562, 13.345], [9.463, 8.668, 3.039]]}}, "run_times": ["melt and quench on a learned NEP in LAMMPS, and an anneal on PET-MAD-S 1.6, 6 runs (100 atoms): 1,158 to 1,281 s each on 4 vCPUs (AMD EPYC).", "r²SCAN+rVV10 relaxation in VASP, 6 runs (100 atoms): 591 to 2,623 s each on 16 vCPUs (AMD EPYC, Intel Xeon).", "r²SCAN response to a field in VASP, 3 runs (100 atoms): 1,380 to 2,401 s each on 16 vCPUs (AMD EPYC, Intel Xeon).", "r²SCAN+rVV10 force constants in VASP, 3 runs (100 atoms): 415 to 450 s each on 16 vCPUs (AMD EPYC, Intel Xeon).", "r²SCAN+rVV10 elastic constants in VASP, 6 runs (100 atoms): 533 to 1,051 s each on 16 vCPUs (AMD EPYC, Intel Xeon).", "HSE06 levels in VASP, 4 runs (100 atoms): 165 to 238 s each on 16 vCPUs (AMD EPYC, Intel Xeon).", "r²SCAN optical spectrum in VASP, 4 runs (100 atoms): 398 to 748 s each on 16 vCPUs (AMD EPYC, Intel Xeon).", "r²SCAN response to a field in VASP, with no result: 75 s on 16 vCPUs (AMD EPYC)."]}